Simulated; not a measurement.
{"formula": "Bi", "space_group": "R-3m", "property": "dilute substitutional solute", "of": {"solute": "Ti"}, "method": {"name": "r²SCAN+rVV10 supercell, relaxed in a fixed cell and corrected for its strain", "program": "dft", "known_error": "In pure non-magnetic metals, plain r²SCAN missed 22 measured heats of solution by 0.13 eV on average and up to 0.5, 32 changes of volume by 0.6 Å³ and up to 3.8, with transition metals' the worst, and 18 bindings with a vacancy by 0.07 eV and up to 0.2, and all three heats at saturation were 0.3 to 0.7 eV too high."}, "notes": ["One atom of Ti took the place of one of Bi in a supercell of 50 atoms that repeats every 12.0 Å, and the atoms were relaxed in the fixed cell.", "No site between the atoms was calculated. Each relaxation kept its starting symmetry, so a lower form with less would have been missed. Zero-point motion and the entropy of vibrations are left out.", "The values leave out spin–orbit coupling."], "values": {"replaces": "Bi", "heat_of_solution_from_its_element_eV": 1.3, "heat_of_solution_at_saturation_eV": 1.91, "change_of_volume_Å3_per_solute_atom": -21.7}, "structure": {"cell": {"a": 4.52, "c": 12.042}, "sites": [["Bi", "6c", 0, 0, 0.2336]], "relaxed_in": "r²SCAN+rVV10", "starting_structure": "a measured one from the Crystallography Open Database"}, "ground_state": {"method": "r²SCAN+rVV10", "program": "dft", "energy_above_hull_meV_per_atom": 0, "magnetic_order": "none"}, "notes_on_the_results": {"notes": ["Its heat of solution is 1.30 eV, counted from ω-Ti (space group P6/mmm, lower in r²SCAN+rVV10 than its usual form). At saturation the heat is 1.91 eV, with a chemical potential, counted from the element at 0 K, of −0.62 eV for Ti, in equilibrium with solid TiBi₂ (structure by analogy). That heat depends on how stable solid TiBi₂ really is, for which only a predicted structure was used. The higher that is, the less dissolves.", "Relaxing moves the nearest atoms: 6 Bi by 0.04 to 0.66 Å inwards. By the cell's stress and the host's bulk modulus, each atom of Ti would shrink the crystal by 21.7 Å³, or 61% of a mean atom's volume. For the fixed cell's strain, 0.03 eV has been taken off its energy there. For so large a misfit, larger cells changed the heats by up to 0.2 eV in our tests. The Ti has next to no moment."]}, "run_times": {"this_property": ["Choice of a supercell: 4 s on 16 vCPUs (AMD EPYC).", "r²SCAN+rVV10 single point, 3 runs (2 atoms, 3,125 k-points): 7 to 12 s each on 4 vCPUs (AMD EPYC), summing to 29 s.", "r²SCAN+rVV10 single point, 2 runs (50 atoms): 1.9 min (5×5×5 k-mesh) and 2.3 min (3×3×3 k-mesh, spin-polarised) on 16 vCPUs (AMD EPYC).", "r²SCAN+rVV10 relaxation in a fixed cell, 2 runs (50 atoms, 3×3×3 k-mesh): 61 s (5 steps) and 2.6 min (10 steps) on 16 vCPUs (AMD EPYC).", "Together these used 2.2 vCPU-hours.", "Its runs, timed or not, include those on the perfect crystal, but not any shared ones behind its elements' energies and its competing phases."]}}